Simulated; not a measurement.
{"series": "Guests making the same hops into vacancies of amorphous Ta₅₀Si₂₀N₃₀, in which only the guest changes", "guest": "In", "host": "amorphous Ta₅₀Si₂₀N₃₀", "what": "One In atom on a site of Ta, hopping into a vacancy of that site's element beside it. A real glass needn't diffuse by vacancies, which can close up, above all when it's warm.", "method": "Plane-wave PAW DFT in our DFT code, in neutral cells at the host's own lattice, with a Gaussian smearing of 0.1 eV and no vibrational terms. r²SCAN relaxed the atoms to about 0.025 eV/Å, and ran climbing-image elastic bands to 0.06, at the one k-point (¼, ¼, ¼) and without the program's default test that a top has only one unstable direction. Its energies are single points with a search for lower electronic states, on a shifted 2×2×2 mesh, with a smooth cutoff centred on 510 eV, and are extrapolated to no smearing. PBEsol and RPBE have the same structures, scaled to the host's volume in that functional, with no relaxation or search of their own, so a very low barrier can come out negative. They start from r²SCAN's state, or for a foreign guest from V to Ni afresh, with a moment on it.", "search": "The learned potential PET-MAD-S 1.6 tried 24 random vacancies, each with up to three of its nearest like atoms. 23 stayed open at both ends of a hop with a barrier, and each took its easiest such hop. r²SCAN ran 12 of them for the host's own atom, and these are among those that it confirmed. So they aren't a fair sample of all its sites, and probably favour that atom over a guest. A guest starts from that atom's band. The potential also relaxed three bowed paths for it, and r²SCAN ran the lowest that went another way, if that was about as low. Other neighbours' hops, and the vacancy's way back round the guest, weren't tried.", "definitions": "The substitution energy is that of exchanging a host atom for the guest, with both elements as reservoirs. It and the binding count from any lower state to which the host relaxed once its atom was put back (host_settled_by_eV). A vacancy's formation energy is against its own element too. The binding is positive where the guest makes the vacancy cheaper to form. The barrier is the path's top over its start. The activation over the host's own atom is the guest's barrier, less that atom's on the same hop and less the binding. An element's reference is its crystal, relaxed in each functional: body-centred tetragonal In; body-centred cubic Ta. A rate is (kT/h) exp(−barrier/kT), with that prefactor assumed, for a guest that is already at the start. It ignores the hop back, and so is no rate of diffusion. Neighbours lie within 0.45 Å of the sum of the two covalent radii. Charges and volumes are Bader's, and are null where the program warned of unstable basins at or beside the guest, and for Be, whose charges proved erratic. Moments are Hirshfeld's, and in a host that is otherwise no magnet a small one on the cell alone may be an artefact. atoms_near lists those within 3.6 Å of the guest, by their x, y and z from it in Å. band is at the one k-point, and gives each image's distance of the guest from its start in Å, and its energy in eV. Of the other bands, an unfinished one was usually stopped as too high, so its top is no saddle, and one to no well ends under 0.05 eV below its top. band's_warnings are the program's own codes. estimated_change_at_a_relaxed_volume_eV comes from the pressures and the bulk modulus, and isn't included in any value.", "lab_check": "This sort of host hasn't been checked. In metallic glasses, changes between guests in the main method's mean activation over the host's own atom missed those in measured activation energies of diffusion by 105% of their size.", "known_errors": "Sites differ, and one guest's barriers in one host scatter by a median 60% of their mean. A missed path leaves a barrier too high. Twice as many bowed paths from another seed moved 48 barriers by a mean of 0.000 eV (0.0% of their mean size). Going from the one k-point to the mesh moved 1309 barriers of voids and vacancies by a mean of 0.05 eV (5% of their mean size), and a 3×3×3 mesh then moved 16 voids' barriers by a mean of 0.02 eV (1% of their mean size). VASP's r²SCAN, on the same structures, differed from 23 barriers by a mean of 0.005 eV (0.5% of their mean size). The test of a top's order left 13 voids' barriers unchanged, 12 of them in metallic glasses. Three more, in trial cells of nitrides, gave no comparison, as the repeat found a lower start. No larger cell was tried.", "the_host": {"cells": "3 periodic cells with no surface, chosen from four or five for a low energy and no strong Bragg peak, though so small a cell can be partly ordered or demixed. Learned potentials quenched them from the melt (NEP89, under 1 GPa, at about 9, 30 and 100 K/ps), with springs to keep hot anions from pairing. The learned PET-MAD-S 1.6 annealed each briefly and kept whichever of 750 or more local disturbances, swaps of unlike atoms among them, lowered it, and r²SCAN relaxed it to about zero stress. Such a glass can still settle further, and a deposited film can be more porous, less pure or crystalline.", "atoms_in_a_cell": {"N": 33, "Si": 22, "Ta": 55}, "in_r²SCAN_without_spin": {"density_g_cm3": 12.28, "one_cell's_rough_bulk_modulus_GPa": 220, "states_at_the_Fermi_level_per_eV_and_atom": 0.37, "mean_Bader_charges_e": {"N": -1.72, "Si": -0.85, "Ta": 1.37}}}, "over_the_hops": {"on_Ta_sites": {"substitution_energy_eV": {"count": 4, "mean": {"r²SCAN": 2.37, "PBEsol": 2.4, "RPBE": 2.36}, "r²SCAN's_range": [1.81, 2.79], "r²SCAN's_standard_error": 0.22, "methods'_agreement_beyond_0.05_eV": {"on_each_member's_sign": {"agree": 4, "disagree": 0}, "on_each_pair's_order": {"agree": 5, "disagree": 0, "too_close_to_tell": 1}}}, "binding_to_the_vacancy_eV": {"count": 3, "mean": {"r²SCAN": 0.57, "PBEsol": 0.52, "RPBE": 0.57}, "r²SCAN's_range": [0.48, 0.61], "r²SCAN's_standard_error": 0.04, "methods'_agreement_beyond_0.05_eV": {"on_each_member's_sign": {"agree": 3, "disagree": 0}, "on_each_pair's_order": {"agree": 1, "disagree": 0, "too_close_to_tell": 2}}}, "barrier_eV": {"count": 3, "mean": {"r²SCAN": 0.68, "PBEsol": 0.66, "RPBE": 0.6}, "r²SCAN's_range": [0.09, 1.34], "r²SCAN's_standard_error": 0.36, "methods'_agreement_beyond_0.05_eV": {"on_each_member's_sign": {"agree": 2, "disagree": 0, "too_close_to_tell": 1}, "on_each_pair's_order": {"agree": 3, "disagree": 0}}}, "activation_over_the_host's_own_atom_eV": {"count": 3, "mean": {"r²SCAN": -1.64, "RPBE": -1.57}, "r²SCAN's_range": [-2.05, -0.95], "r²SCAN's_standard_error": 0.35, "methods'_agreement_beyond_0.05_eV": {"on_each_member's_sign": {"agree": 3, "disagree": 0}, "on_each_pair's_order": {"agree": 2, "disagree": 0, "too_close_to_tell": 1}}}}}, "hops": [{"hop": 1, "cell": 1, "between_sites_of": "Ta", "no_barrier": "From both sites the guest relaxed to within 1 Å of one place, so it makes no hop between them.", "no_binding": "The guest's places with and without the vacancy are 1.5 Å apart, so the difference between two sites might count as binding.", "doubts": ["At the start, the guest lies over 1 Å from its place in the hop of the host's own atom."], "substitution_energy_eV": {"r²SCAN": 2.79, "PBEsol": 2.7, "RPBE": 2.75}, "barrier_of_the_host's_own_atom_eV": {"r²SCAN": 1.83, "PBEsol": 1.65, "RPBE": 1.61}, "vacancy's_formation_energy_with_no_guest_eV": {"r²SCAN": 1.97, "PBEsol": 2.22, "RPBE": 1.62}, "in_r²SCAN": {"with_no_vacancy": {"distance_from_the_site_Å": 0.2, "neighbours": {"N": {"count": 2, "shortest_Å": 2.3, "mean_Å": 2.33}, "Si": {"count": 3, "shortest_Å": 2.66, "mean_Å": 2.77}, "Ta": {"count": 7, "shortest_Å": 2.87, "mean_Å": 3.12}}, "charge_e": 0.52, "volume_Å³": 16.6, "moment_μB": 0.0}, "at_the_start": {"neighbours": {"N": {"count": 1, "shortest_Å": 2.14, "mean_Å": 2.14}, "Si": {"count": 1, "shortest_Å": 2.94, "mean_Å": 2.94}, "Ta": {"count": 7, "shortest_Å": 2.82, "mean_Å": 3.21}}, "charge_e": 0.48, "volume_Å³": 19.0, "moment_μB": 0.0, "atoms_near": "N -1.54 1.45 0.31; Ta 2.42 -0.75 -1.24; Ta 0.74 -2.55 1.08; Si -1.84 -1.27 1.91; N -2.70 -0.95 -0.95; Si 0.31 -0.32 -3.04; Ta -0.64 3.03 -0.68; Si 2.73 -0.69 1.54; Ta 2.73 1.76 0.64; Ta -1.87 -2.73 -0.40; Si -1.20 1.50 -2.89; Ta 1.33 2.01 -2.51; Ta -3.43 0.47 0.37; N 1.48 2.24 2.22"}}}, {"hop": 2, "cell": 1, "between_sites_of": "Ta", "doubts": ["Some of these results are doubtful; see the notes after them."], "barrier_eV": {"r²SCAN": 0.6, "PBEsol": 0.67, "RPBE": 0.58}, "end_over_start_eV": {"r²SCAN": 0.57, "PBEsol": 0.55, "RPBE": 0.5}, "substitution_energy_eV": {"r²SCAN": 2.24, "PBEsol": 2.26, "RPBE": 2.22}, "binding_to_the_vacancy_eV": {"r²SCAN": 0.48, "PBEsol": 0.47, "RPBE": 0.5}, "activation_over_the_host's_own_atom_eV": {"r²SCAN": -2.05, "PBEsol": -1.98, "RPBE": -1.88}, "barrier_of_the_host's_own_atom_eV": {"r²SCAN": 2.17, "PBEsol": 2.18, "RPBE": 1.96}, "vacancy's_formation_energy_with_no_guest_eV": {"r²SCAN": 1.05, "PBEsol": 1.35, "RPBE": 0.87}, "log10_of_the_hop's_rate_per_s": {"100 °C": {"r²SCAN": 4.8, "PBEsol": 3.8, "RPBE": 5.1, "spread": 1.3}, "400 °C": {"r²SCAN": 8.6, "PBEsol": 8.1, "RPBE": 8.8, "spread": 0.7}}, "in_r²SCAN": {"with_no_vacancy": {"distance_from_the_site_Å": 0.3, "neighbours": {"N": {"count": 1, "shortest_Å": 2.3, "mean_Å": 2.3}, "Si": {"count": 3, "shortest_Å": 2.8, "mean_Å": 2.86}, "Ta": {"count": 8, "shortest_Å": 2.94, "mean_Å": 3.18}}, "charge_e": 0.5, "volume_Å³": 16.9, "moment_μB": 0.0}, "at_the_start": {"neighbours": {"N": {"count": 2, "shortest_Å": 2.45, "mean_Å": 2.46}, "Si": {"count": 3, "shortest_Å": 2.81, "mean_Å": 2.83}, "Ta": {"count": 7, "shortest_Å": 3.14, "mean_Å": 3.31}}, "charge_e": 0.62, "volume_Å³": 18.5, "moment_μB": 0.0}, "at_the_top": {"neighbours": {"N": {"count": 1, "shortest_Å": 2.21, "mean_Å": 2.21}, "Si": {"count": 3, "shortest_Å": 2.56, "mean_Å": 2.72}, "Ta": {"count": 3, "shortest_Å": 3.09, "mean_Å": 3.16}}, "charge_e": 0.7, "volume_Å³": 19.2, "moment_μB": 0.0, "atoms_near": "N 0.86 1.85 -0.85; Si -1.22 -0.86 2.09; Si 0.21 -2.60 -0.35; Si 0.60 1.32 2.58; N 0.24 -0.96 -2.82; Si -2.35 1.84 0.14; Ta 1.42 0.77 -2.64; Ta -0.01 3.06 0.72; Ta -2.32 -2.27 0.17; Si -2.77 -0.84 -2.01; N -0.65 1.65 -3.13"}, "moving_most_across_the_top": "the guest", "at_the_end": {"neighbours": {"N": {"count": 1, "shortest_Å": 2.27, "mean_Å": 2.27}, "Si": {"count": 4, "shortest_Å": 2.64, "mean_Å": 2.75}, "Ta": {"count": 4, "shortest_Å": 2.92, "mean_Å": 3.18}}, "charge_e": 0.74, "volume_Å³": 17.3, "moment_μB": 0.0}, "jump_Å": 2.34, "neighbours_left_behind": 7, "other_atoms_that_moved_over_1_Å": [], "band": [[0.0, 0.0], [0.3, 0.08], [0.7, 0.32], [1.2, 0.58], [0.64], [1.8, 0.63], [2.1, 0.56], [2.3, 0.54]], "moved_with_spin": false, "rise_in_the_cell's_pressure_from_start_to_top_GPa": 0.37, "estimated_change_at_a_relaxed_volume_eV": {"barrier": -0.01}}, "notes_on_the_results": {"doubts": ["The end lies under 0.05 eV below the top, on the band or in the single points, so the guest may fall straight back."]}}, {"hop": 3, "cell": 2, "between_sites_of": "Ta", "barrier_eV": {"r²SCAN": 0.09, "PBEsol": 0.06, "RPBE": 0.03}, "end_over_start_eV": {"r²SCAN": -0.06, "PBEsol": -0.13, "RPBE": -0.17}, "substitution_energy_eV": {"r²SCAN": 2.66, "PBEsol": 2.73, "RPBE": 2.67}, "binding_to_the_vacancy_eV": {"r²SCAN": 0.61, "PBEsol": 0.52, "RPBE": 0.59}, "activation_over_the_host's_own_atom_eV": {"r²SCAN": -1.92, "PBEsol": -1.92, "RPBE": -1.86}, "barrier_of_the_host's_own_atom_eV": {"r²SCAN": 1.39, "PBEsol": 1.46, "RPBE": 1.3}, "vacancy's_formation_energy_with_no_guest_eV": {"r²SCAN": 1.2, "PBEsol": 1.54, "RPBE": 0.99}, "log10_of_the_hop's_rate_per_s": {"100 °C": {"r²SCAN": 11.7, "PBEsol": 12.0, "RPBE": 12.5, "spread": 0.8}, "400 °C": {"r²SCAN": 12.5, "PBEsol": 12.7, "RPBE": 12.9, "spread": 0.4}}, "in_r²SCAN": {"with_no_vacancy": {"distance_from_the_site_Å": 0.3, "neighbours": {"N": {"count": 3, "shortest_Å": 2.25, "mean_Å": 2.44}, "Si": {"count": 3, "shortest_Å": 2.54, "mean_Å": 2.7}, "Ta": {"count": 7, "shortest_Å": 2.77, "mean_Å": 3.12}}, "charge_e": 0.68, "volume_Å³": 15.2, "moment_μB": 0.0}, "at_the_start": {"neighbours": {"N": {"count": 2, "shortest_Å": 2.18, "mean_Å": 2.27}, "Si": {"count": 3, "shortest_Å": 2.54, "mean_Å": 2.65}, "Ta": {"count": 4, "shortest_Å": 3.06, "mean_Å": 3.3}}, "charge_e": 0.9, "volume_Å³": 17.0, "moment_μB": 0.0}, "at_the_top": {"neighbours": {"N": {"count": 2, "shortest_Å": 2.13, "mean_Å": 2.34}, "Si": {"count": 2, "shortest_Å": 2.5, "mean_Å": 2.6}, "Ta": {"count": 4, "shortest_Å": 2.82, "mean_Å": 3.3}}, "charge_e": 0.8, "volume_Å³": 18.0, "moment_μB": 0.0, "atoms_near": "N 1.26 -1.34 -1.08; Si 1.36 0.31 2.08; N -0.60 2.36 0.73; Si -1.30 0.26 -2.34; Ta -2.39 1.46 0.33; Si 0.30 2.04 -2.52; Si 0.56 -2.27 2.34; N -1.60 -2.68 -1.13; Ta -0.07 -2.20 -2.49; N -3.32 -0.60 0.31; N 3.10 0.92 -1.10; Ta -0.87 1.43 3.08; Ta 2.06 -2.89 -0.01"}, "moving_most_across_the_top": "the guest", "at_the_end": {"neighbours": {"N": {"count": 1, "shortest_Å": 2.29, "mean_Å": 2.29}, "Si": {"count": 2, "shortest_Å": 2.61, "mean_Å": 2.74}, "Ta": {"count": 6, "shortest_Å": 2.89, "mean_Å": 3.25}}, "charge_e": 0.62, "volume_Å³": 18.4, "moment_μB": 0.0}, "jump_Å": 1.83, "neighbours_left_behind": 5, "other_atoms_that_moved_over_1_Å": [], "band": [[0.0, 0.0], [0.2, 0.03], [0.6, 0.1], [0.8, 0.11], [1.1, 0.09], [1.5, 0.03], [1.8, -0.01]], "moved_with_spin": false, "rise_in_the_cell's_pressure_from_start_to_top_GPa": 0.01, "estimated_change_at_a_relaxed_volume_eV": {"barrier": 0.0}}}, {"hop": 4, "cell": 3, "between_sites_of": "Ta", "doubts": ["Some of these results are doubtful; see the notes after them."], "barrier_eV": {"r²SCAN": 1.34, "PBEsol": 1.25, "RPBE": 1.2}, "end_over_start_eV": {"r²SCAN": 1.37, "PBEsol": 1.29, "RPBE": 1.23}, "substitution_energy_eV": {"r²SCAN": 1.81, "PBEsol": 1.9, "RPBE": 1.81}, "binding_to_the_vacancy_eV": {"r²SCAN": 0.61, "PBEsol": 0.56, "RPBE": 0.61}, "activation_over_the_host's_own_atom_eV": {"r²SCAN": -0.95, "PBEsol": -0.91, "RPBE": -0.98}, "barrier_of_the_host's_own_atom_eV": {"r²SCAN": 1.68, "PBEsol": 1.61, "RPBE": 1.57}, "log10_of_the_hop's_rate_per_s": {"100 °C": {"r²SCAN": -5.3, "PBEsol": -4.0, "RPBE": -3.4, "spread": 1.9}, "400 °C": {"r²SCAN": 3.1, "PBEsol": 3.8, "RPBE": 4.1, "spread": 1.0}}, "in_r²SCAN": {"with_no_vacancy": {"distance_from_the_site_Å": 0.1, "neighbours": {"N": {"count": 1, "shortest_Å": 2.29, "mean_Å": 2.29}, "Si": {"count": 2, "shortest_Å": 2.69, "mean_Å": 2.8}, "Ta": {"count": 7, "shortest_Å": 2.78, "mean_Å": 3.14}}, "charge_e": 0.38, "volume_Å³": 17.1, "moment_μB": 0.0}, "at_the_start": {"neighbours": {"N": {"count": 1, "shortest_Å": 2.32, "mean_Å": 2.32}, "Si": {"count": 4, "shortest_Å": 2.74, "mean_Å": 2.85}, "Ta": {"count": 6, "shortest_Å": 2.95, "mean_Å": 3.24}}, "charge_e": 0.46, "volume_Å³": 19.2, "moment_μB": 0.0, "atoms_near": "N 0.88 0.59 -2.07; Si 1.58 -0.07 2.24; Si -2.45 -1.31 -0.08; N 1.62 2.30 0.28; Si -0.75 -2.72 0.71; Si -1.78 -0.35 -2.32; Ta 1.82 -2.25 0.58; Ta -0.43 2.06 -2.28; Ta 2.74 -0.02 -1.73; Ta -1.64 0.39 2.80; Ta 0.70 2.43 2.24; N -1.60 2.23 2.03; N -0.88 3.25 -0.69; Ta -0.81 -2.85 -1.84"}, "at_the_top": {"neighbours": {"Si": {"count": 3, "shortest_Å": 2.61, "mean_Å": 2.77}, "Ta": {"count": 4, "shortest_Å": 2.88, "mean_Å": 3.09}}, "charge_e": 0.37, "volume_Å³": 20.1, "moment_μB": 0.0, "atoms_near": "Si -0.96 -2.42 -0.14; N 0.10 1.58 2.12; N 0.78 2.48 -0.62; Si -0.17 -1.26 -2.51; Ta 1.29 1.25 -2.25; Si -2.35 1.66 -0.05; Ta 0.04 -0.36 2.88; N 2.41 -0.33 -1.98; Ta -1.97 0.64 -2.48; Ta -3.24 -0.80 -0.08; Si 0.94 -3.35 0.62; N 3.22 1.49 0.33; Ta -0.01 3.39 1.12"}, "moving_most_across_the_top": "the guest", "at_the_end": {"neighbours": {"Si": {"count": 3, "shortest_Å": 2.6, "mean_Å": 2.74}, "Ta": {"count": 4, "shortest_Å": 2.88, "mean_Å": 3.03}}, "charge_e": 0.31, "volume_Å³": 20.2, "moment_μB": 0.0}, "jump_Å": 1.97, "neighbours_left_behind": 7, "other_atoms_that_moved_over_1_Å": [], "band": [[0.0, 0.0], [0.1, 0.04], [0.2, 0.13], [0.5, 0.37], [0.8, 0.69], [1.0, 0.91], [1.3, 1.15], [1.25], [1.8, 1.27], [2.0, 1.27]], "other_bands'_tops_eV": ["1.27 (to no well)"], "moved_with_spin": false, "rise_in_the_cell's_pressure_from_start_to_top_GPa": 0.45, "estimated_change_at_a_relaxed_volume_eV": {"barrier": -0.01}}, "notes_on_the_results": {"doubts": ["The end lies under 0.05 eV below the top, on the band or in the single points, so the guest may fall straight back."]}}], "run_times": ["r²SCAN relaxations and elastic bands in our DFT code, for a hop into a vacancy, 4 runs (109 atoms): 32 to 40 s each on one H200.", "searches for lower electronic states, and single points in r²SCAN, PBEsol and RPBE, in our DFT code, 7 runs (109 to 110 atoms): 40 to 133 s each on one H200.", "a search for paths on the learned potential PET-MAD-S 1.6, 4 runs (109 atoms): 50 to 496 s each on 4 vCPUs (AMD EPYC).", "r²SCAN relaxations and elastic bands in our DFT code, for a hop into a vacancy, 4 runs (109 atoms): 27 to 47 s each on one H100.", "searches for lower electronic states, and single points in r²SCAN, PBEsol and RPBE, in our DFT code, 8 runs (109 to 110 atoms): 38 to 129 s each on one H100.", "r²SCAN relaxations in our DFT code, of a guest on the host's site, 4 runs (110 atoms): 226 to 484 s each on 8 vCPUs (AMD EPYC).", "r²SCAN relaxation of an element's crystal in our DFT code, 2 runs (1 atoms): 11 to 19 s each on 8 vCPUs (AMD EPYC).", "PBEsol relaxation of an element's crystal in our DFT code, 2 runs (1 atoms): 8 to 16 s each on 8 vCPUs (AMD EPYC).", "RPBE relaxation of an element's crystal in our DFT code, 2 runs (1 atoms): 9 to 20 s each on 8 vCPUs (AMD EPYC)."]}